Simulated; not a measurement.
{"reaction": "[As(HPO₄)(OH)₄]⁻ + 2 H⁺ + 2 e⁻ ⇌ [As(HPO₄)(OH)₂]⁻ + 2 H₂O", "what": "Reduction of As(V) with 1 × phosphate, at a net charge of −1, to As(III), with a proton for each electron", "ligand": {"name": "phosphate", "as_a_neutral_molecule": "H₃PO₄", "SMILES_without_its_movable_protons,_and_with_its_donors_numbered": "[O-:1]P([O-:2])([O-:3])=[O:4]"}, "about": "An equilibrium in water at 25 °C and infinite dilution, of the sort that decides what wet etches, cleans and polishes dissolve and keep in solution. A complex here has one central atom, and is given in its lowest form found, with whatever number of bound waters that has. Ions and ligands are crossed to fill series, so many of these species would really precipitate, polymerise or react further, or form too slowly to be seen, and none of that is considered.", "series": ["Reduction of M(V) with 1 × phosphate, at a net charge of −1, to M(III), with a proton for each electron", "Reduction of As(V) with 1 × L, at a net charge of −1, to As(III), with a proton for each electron", "Reduction of As(V) with n × phosphate, at a net charge of −1, to As(III), with a proton for each electron", "Reduction of As(V) with 1 × phosphate, at a net charge of q, to As(III), with a proton for each electron"], "method": {"solvent": "There are two models of the water, both inside a continuum. The fuller one gives each solute 12 explicit outer waters, beyond any that are bound to its centre. The other has no outer waters. The continuum has no hydrogen bonds, and hydrates small or highly charged ions too weakly, so without outer waters a reaction that neutralises charge is often too favourable by many powers of ten.", "structures": "The learned potential OrbMol-v2, with a cheap continuum and corrections from DFT, searched the number of bound waters, the donors, the protons' places, the shape and the conformation. The lowest forms were then relaxed in B3LYP-D4 by PySCF, in C-PCM water with SMD's radii, with def2-SVP on H to F, def2-TZVP on heavier atoms (less the main groups' f functions), and diffuse functions on N, chalcogens and halogens. They were ranked by their free energy in ωB97M-V, the main method, less 8 kJ/mol for each bound water, which is our estimate of its gain from outer waters. The lowest was given outer waters, as were any close second and any likely form with one or two more bound waters, which may last only among outer ones. The lowest of those was then taken, by that method and the potential's vibrations, or by DFT's own where those were in doubt. It's used in every method. The model with no outer waters uses the form from which that cluster was begun, which needn't be its own lowest. Except under its clusters, a species is described below as it is with no outer waters.", "outer_waters": "The learned potential searched about 250 arrangements of the outer waters on that form, and B3LYP-D4 relaxed the whole of the likeliest cluster in which the solute keeps its protons and ligands. Its vibrations are from one-sided differences of DFT's forces, less the potential's estimate of their anharmonic error. A solute X has the chemical potential of X(H₂O)₁₂, less that of (H₂O)₁₂ at a twelfth of the liquid's concentration. One minimum so stands for the liquid's many arrangements. Bound waters may come off as it relaxes, which leaves more than 12 outer ones, and those further ones are subtracted at water's own chemical potential. The solute's conformation isn't searched again among the waters, so it may keep an inner hydrogen bond that they would really open. A free ligand, or an ion with only water's ligands, usually has the mean of two or three independent searches. Any CCSD(T) value with outer waters is ωB97M-V's, plus what CCSD(T) changes in the reaction without them, in which each proton is for this counted as H₃O⁺ less H₂O. There is none if a species has another form among the waters.", "free_energies": "All methods share the terms for nuclear motion: a rigid rotor with B3LYP-D4's unscaled harmonic vibrations, from differences of its forces, with Grimme's free-rotor entropy for modes under about 100 cm⁻¹. Small imaginary wavenumbers, which waters' nearly free turns often give, count as real. The terms include the spin's multiplicity and the symmetry number, which for a complex and its clusters is that of its donors on the nearest ideal polyhedron, halved if it's chiral and its ligand isn't. A linear complex has the whole molecule's, if that is larger. Other forms, conformers and orbital degeneracy aren't counted. Solutes are at 1 mol/L, and water is the pure liquid.", "energies": "Final energies are single points by PySCF, in the def2-TZVPD basis with density fitting, in SMD's continuum of water at 25 °C, with SMD18's radii for Br and I and at least 2 Å for each metal. Elements past Kr have def2's scalar-relativistic core potentials, and there is no other relativity, no spin–orbit coupling and no counterpoise correction. The second continuum is C-PCM, with 1.2 times the van der Waals radii (1.32 Å for H, and at least 2.4 Å for metals) and no surface tensions. The values in a vacuum are on the same structures. There most ions with two or more negative charges don't bind their last electrons, which only the basis holds in. CCSD(T) is a composite estimate of its basis limit in a vacuum, with ωB97M-V's solvation energy added: Hartree–Fock in quadruple zeta, MP2's correlation extrapolated from triple and quadruple zeta (both by PySCF), and Psi4's DLPNO-CCSD(T) less its local MP2 in triple zeta, with its normal cut-offs, but for a tight one on pairs and looser ones on triples. The bases are jun-cc-pV(n+d)Z for H, B to F and Al to Cl, cc-pwCVnZ for the d block, and aug-cc-pwCVnZ less its highest diffuse shell for the heavier p block, with core potentials from Cu on. The d block's outer cores and the heavier p block's d shells are correlated, and other cores are frozen. On 14 small reactions of ours, the local approximation was 0.014 eV (0.6% of their mean size) from canonical CCSD(T) on average, and at most 0.04 eV (3%), and bound every complex a little too weakly.", "water": "With outer waters, a water molecule's chemical potential is the step from (H₂O)₁₂ to (H₂O)₁₃, by the means of about 16 searches of each. Without them, it's that of one molecule in the continuum, at 55.34 mol/L.", "electrons": "The electron is at the standard hydrogen electrode, with H₂ gas at 1 bar calculated in the same method.", "properties": "Charges, spins and Wiberg's bond orders are of ωB97M-V's orbitals in SMD, in intrinsic atomic orbitals that are built on the free atoms' Hartree–Fock orbitals. The frontier levels are that calculation's too, where the lowest empty one is often a diffuse state, and the dipole is about the centre of mass.", "tests": "Of 464 species that were searched again with twice the starts, 13 came out over 14 kJ/mol lower with outer waters, which is 2.5 powers of ten in a constant, and 13 as much higher. The largest fall was 25 kJ/mol. Of 925 searches of outer waters on ions that had several, 1 ended over 25 kJ/mol above their middle one, or the lower of two. Such a stray is left out, but wouldn't be noticed in a complex with a ligand, which nearly always has only one. In 189 reactions with no outer waters, ωB97M-V/def2-QZVPPD was 2.9 kJ/mol from the main method on average (4.2% of their free energies' mean size). In 189 reactions with no outer waters, ωB97M-V by Psi4 was 0.9 kJ/mol from the main method on average (1.3% of their free energies' mean size).", "runs": "The runs below include those on rival forms, whose warnings needn't apply to the forms that are used."}, "results": [{"model": "with 12 outer waters", "equation": "[As(HPO₄)(OH)₄]⁻ + 2 H⁺ + 2 e⁻ ⇌ [As(HPO₄)(OH)₂]⁻ + 2 H₂O", "known_error": "Against 76 potentials that were measured, or follow from measured constants, ωB97M-V's values with 12 outer waters were 0.20 V off on average (34% of their mean size), with a mean error of +0.12. The other methods' average misses were: PBE0-D3(BJ) 0.19, r²SCAN-D4 0.31, CCSD(T) 0.08 (on 12). Between like-charged cases that differ only in the ion or the ligand, the 104 changes were off by 35% of their measured mean size, and 96% of the 83 of 0.2 V or more had the right sign. Within one oxidation state, the 46 changes were off by 14% of their measured mean size, and 100% of the 35 of 0.2 V or more had the right sign. The check of ωB97M-V, whose marks were 0.3 V, 50% and 85%, was passed. For the 6 with this case's charges, the mean error was +0.17, with a standard deviation of 0.39. For the 4 with this ion, the mean error was −0.14. For the 2 with this ligand, the mean error was −0.11.", "scatter": "Independent searches of one solute's outer waters scatter by about 6 kJ/mol, which here is a standard deviation of about 0.04 in the value.", "standard potential against the hydrogen electrode, in V": {"ωB97M-V": 0.62, "PBE0-D3(BJ)": 0.64, "r²SCAN-D4": 0.54, "CCSD(T)": 0.74}, "agreement": "The 4 methods agree in sign, and span 0.20, or 32% of ωB97M-V's value. They share the structures and the model of the water, whose errors aren't in that spread."}, {"model": "with no outer waters", "equation": "[As(HPO₄)(OH)₄]⁻ + 2 H⁺ + 2 e⁻ ⇌ [As(HPO₄)(OH)₂]⁻ + 2 H₂O", "known_error": "Against 76 potentials that were measured, or follow from measured constants, ωB97M-V's values with no outer waters were 0.47 V off on average (83% of their mean size), with a mean error of +0.43. The other methods' average misses were: PBE0-D3(BJ) 0.36, r²SCAN-D4 0.27, LC-ωPBE-D3(BJ) 0.44, CCSD(T) 0.29 (on 12). Between like-charged cases that differ only in the ion or the ligand, the 104 changes were off by 29% of their measured mean size, and 99% of the 83 of 0.2 V or more had the right sign. Within one oxidation state, the 46 changes were off by 18% of their measured mean size, and 100% of the 35 of 0.2 V or more had the right sign. The check of ωB97M-V, whose marks were 0.3 V, 50% and 85%, was missed. For the 6 with this case's charges, the mean error was +0.29, with a standard deviation of 0.45. For the 4 with this ion, the mean error was −0.11. For the 2 with this ligand, the mean error was +0.31.", "standard potential against the hydrogen electrode, in V": {"ωB97M-V": 0.7, "PBE0-D3(BJ)": 0.66, "r²SCAN-D4": 0.55, "LC-ωPBE-D3(BJ)": 0.61, "CCSD(T)": 0.82}, "agreement": "The 5 methods agree in sign, and span 0.27, or 39% of ωB97M-V's value. They share the structures and the model of the water, whose errors aren't in that spread.", "in_another_continuum": {"ωB97M-V in C-PCM": 0.67}}], "change_per_unit_of_pH_V": -0.059, "free_energy's_parts_kJ_per_mol, with H₂ as the reductant": {"ωB97M-V energy in a vacuum": -67.2, "ωB97M-V SMD solvation": -52.0, "B3LYP-D4 nuclear motion, with spin and symmetry": -14.9, "total with no outer waters": -134.1, "ωB97M-V change to the model with outer waters": 14.8, "total with 12 outer waters": -119.3}, "species": [{"species": "[As(HPO₄)(OH)₄]⁻", "spin": "singlet", "coordination_number": 5, "shape": "trigonal bipyramidal", "opposite_each_other": ["OH and phosphoryl O of HPO₄"], "bonds_to_the_centre": [{"donor": "phosphoryl O of HPO₄", "B3LYP-D4_lengths_Å": [1.883], "ωB97M-V_bond_orders": [0.54]}, {"donor": "OH", "B3LYP-D4_lengths_Å": [1.74, 1.765, 1.766, 1.811], "ωB97M-V_bond_orders": [0.82, 0.76, 0.76, 0.67]}], "ωB97M-V_charges_e": {"As": 2.16, "HPO₄": -1.44, "OH, on average": -0.43}, "the_ligands'_movable_protons_are_on": {"phosphoryl O": 1}, "most_positive_proton": {"on": "O", "ωB97M-V_charge_e": 0.425, "B3LYP-D4_bond_length_Å": 0.972}, "ωB97M-V_levels_eV": {"highest filled": -10.3, "lowest empty": 0.549}, "ωB97M-V_dipole_D": 12.97, "ωB97M-V_SMD_solvation_energy_kJ_per_mol": -330.3, "CCSD_T1_diagnostic": 0.0141, "B3LYP-D4_zero_point_energy_kJ_per_mol": 222.6, "symmetry_number": 3, "searched": {"relaxations by the learned potential": 660, "constitutions ranked by DFT": 62, "forms that DFT began to relax": 14}, "other_forms": [{"form": "[AsO(HPO₄)(OH)₂]⁻", "spin": "singlet", "shape": "tetrahedral", "donors": {"phosphoryl O of HPO₄": 1, "OH": 2, "O": 1}, "the_ligands'_movable_protons_are_on": {"phosphoryl O": 1}, "free_energy_above_it_with_no_outer_waters_kJ_per_mol": {"ωB97M-V": -3.7, "PBE0-D3(BJ)": -5.3, "r²SCAN-D4": 1.3, "LC-ωPBE-D3(BJ)": -4.7}}, {"form": "[AsO(H₂PO₄)(OH)₃]⁻", "spin": "singlet", "shape": "trigonal bipyramidal", "donors": {"phosphoryl O of H₂PO₄": 1, "OH": 3, "O": 1}, "the_ligands'_movable_protons_are_on": {"phosphoryl O": 2}, "free_energy_above_it_with_no_outer_waters_kJ_per_mol": {"ωB97M-V": 9.5, "PBE0-D3(BJ)": 9.3, "r²SCAN-D4": 8.5, "LC-ωPBE-D3(BJ)": 11.8}}], "B3LYP-D4_harmonic_wavenumbers_cm⁻¹": "44 60 145 162 199 234 264 273 277 301 325 338 376 386 419 430 439 486 532 559 604 650 695 740 803 849 886 1001 1028 1051 1073 1105 1194 1392 2885 3734 3737 3763 3772", "B3LYP-D4_atoms_Å": "As 0.000 0.000 0.000; O 2.824 -1.464 -2.031; P 2.356 -2.044 -0.591; O 1.701 -0.794 0.151; O 3.545 -2.487 0.194; O 1.262 -3.033 -0.914; O 0.682 1.173 -1.132; O -0.772 -1.463 -0.540; O 0.183 0.300 1.730; O -1.614 0.815 -0.104; H 3.612 -0.898 -1.981; H 1.627 0.976 -1.260; H -0.076 -2.183 -0.697; H -0.616 0.756 2.049; H -1.519 1.774 0.013", "forms_compared_with_outer_waters": {"about": "Each is from its own search, and as DFT left it. Their free energies are by ωB97M-V and the learned potential's vibrations, and are unsure by about 10 kJ/mol. ", "forms": [{"form": "[As(HPO₄)(OH)₄]⁻", "spin": "singlet", "shape": "trigonal bipyramidal", "donors": {"phosphoryl O of HPO₄": 1, "OH": 4}, "the_ligands'_movable_protons_are_on": {"phosphoryl O": 1}, "free_energy_kJ_per_mol": 0}, {"form": "[AsO(HPO₄)(OH)₂]⁻", "spin": "singlet", "shape": "tetrahedral", "donors": {"phosphoryl O of HPO₄": 1, "OH": 2, "O": 1}, "the_ligands'_movable_protons_are_on": {"phosphoryl O": 1}, "free_energy_kJ_per_mol": 1}]}, "its_clusters_with_outer_waters": [{"hydrogen_bonds_given_to_the_outer_waters": 4, "hydrogen_bonds_taken_from_them": 8, "ωB97M-V_charge_on_them_e": -0.16, "B3LYP-D4_bonds_to_the_centre_Å": {"phosphoryl O of HPO₄": [1.889], "OH": [1.748, 1.751, 1.76, 1.813]}, "ωB97M-V_chemical_potential_less_that_with_no_outer_waters_kJ_per_mol": -12.2}], "the_first_cluster's_B3LYP-D4_atoms_Å": "As 0.000 0.000 0.000; O 2.987 -1.236 -1.721; P 2.178 -2.188 -0.711; O 1.428 -1.208 0.270; O 3.155 -2.977 0.129; O 1.177 -2.956 -1.534; O 1.154 1.296 -0.294; O -0.689 -1.011 -1.252; O -0.398 -0.331 1.669; O -1.375 1.136 -0.325; H 3.442 -0.495 -1.231; H 2.096 1.023 -0.134; H -0.122 -1.813 -1.426; H -0.966 0.398 2.096; H -1.249 1.975 0.165; O 5.506 -3.876 -1.050; H 4.689 -3.584 -0.588; H 5.423 -3.450 -1.929; O -0.215 -4.568 0.376; H 0.189 -4.049 -0.351; H 0.517 -4.658 1.019; O -0.304 3.318 1.186; H -0.295 4.252 0.928; H 0.487 2.917 0.778; O 2.196 -4.661 1.999; H 2.571 -4.081 1.284; H 2.553 -5.544 1.819; O -1.640 1.576 2.935; H -1.262 2.338 2.449; H -2.614 1.601 2.760; O -3.903 0.178 0.048; H -2.988 0.507 -0.137; H -4.431 0.451 -0.717; O 3.989 -3.471 3.878; H 3.342 -3.931 3.300; H 4.201 -2.661 3.379; O 3.805 0.667 -0.023; H 4.045 0.125 0.773; H 4.494 1.339 -0.132; O -4.328 1.465 2.411; H -4.734 2.330 2.246; H -4.276 1.029 1.523; O 4.117 -1.138 2.023; H 3.290 -0.870 2.494; H 3.827 -1.837 1.393; O 4.853 -2.471 -3.449; H 4.189 -1.980 -2.919; H 5.489 -1.798 -3.735; O 1.827 -0.406 3.374; H 1.063 -0.389 2.756; H 1.877 0.494 3.729"}, {"species": "[As(HPO₄)(OH)₂]⁻", "spin": "singlet", "coordination_number": 3, "shape": "trigonal pyramidal", "bonds_to_the_centre": [{"donor": "phosphoryl O of HPO₄", "B3LYP-D4_lengths_Å": [1.855], "ωB97M-V_bond_orders": [0.71]}, {"donor": "OH", "B3LYP-D4_lengths_Å": [1.787, 1.841], "ωB97M-V_bond_orders": [0.86, 0.76]}], "ωB97M-V_charges_e": {"As": 1.39, "HPO₄": -1.47, "OH, on average": -0.46}, "the_ligands'_movable_protons_are_on": {"phosphoryl O": 1}, "most_positive_proton": {"on": "O", "ωB97M-V_charge_e": 0.413, "B3LYP-D4_bond_length_Å": 0.973}, "ωB97M-V_levels_eV": {"highest filled": -10.176, "lowest empty": 1.068}, "ωB97M-V_dipole_D": 15.01, "ωB97M-V_SMD_solvation_energy_kJ_per_mol": -320.7, "CCSD_T1_diagnostic": 0.0153, "B3LYP-D4_zero_point_energy_kJ_per_mol": 145.2, "symmetry_number": 1, "searched": {"relaxations by the learned potential": 220, "constitutions ranked by DFT": 20, "forms that DFT began to relax": 9}, "B3LYP-D4_harmonic_wavenumbers_cm⁻¹": "62 142 191 235 240 276 302 320 372 413 490 504 550 577 594 639 714 799 818 966 1043 1141 1193 1254 3194 3495 3746", "B3LYP-D4_atoms_Å": "As 0.000 0.000 0.000; O -4.045 -0.441 1.440; P -2.938 0.366 0.856; O -1.606 -0.543 0.754; O -3.141 1.027 -0.487; O -2.520 1.484 1.946; O 0.065 1.613 0.885; O -0.686 0.684 -1.502; H 0.722 1.556 1.601; H -1.628 1.842 1.732; H -1.635 0.942 -1.324", "its_clusters_with_outer_waters": [{"hydrogen_bonds_given_to_the_outer_waters": 2, "hydrogen_bonds_taken_from_them": 7, "ωB97M-V_charge_on_them_e": -0.21, "B3LYP-D4_bonds_to_the_centre_Å": {"phosphoryl O of HPO₄": [1.877], "OH": [1.788, 1.807]}, "ωB97M-V_chemical_potential_less_that_with_no_outer_waters_kJ_per_mol": -15.4}], "the_first_cluster's_B3LYP-D4_atoms_Å": "As 0.000 0.000 0.000; O -3.834 -0.779 1.786; P -2.804 0.248 1.384; O -1.453 -0.548 1.054; O -3.131 1.151 0.220; O -2.479 1.109 2.676; O 0.335 1.551 0.866; O -0.941 0.759 -1.317; H 0.617 1.418 1.813; H -2.352 2.114 2.573; H -1.799 1.087 -0.936; O -2.876 -2.139 4.096; H -1.943 -1.845 4.071; H -3.267 -1.716 3.302; O -0.173 -1.311 3.497; H -0.580 -1.202 2.616; H 0.227 -0.430 3.657; O -5.702 0.266 3.663; H -4.997 -0.138 3.112; H -6.141 0.889 3.037; O 0.962 1.281 3.494; H 1.901 1.354 3.720; H 0.503 1.988 4.014; O -0.702 4.006 0.401; H -0.280 3.116 0.499; H 0.033 4.638 0.411; O -4.530 3.381 0.934; H -3.983 3.691 1.677; H -4.025 2.597 0.602; O -6.118 -0.528 0.248; H -6.732 -1.238 0.488; H -5.307 -0.701 0.786; O -6.754 1.840 1.626; H -6.001 2.441 1.417; H -6.609 1.057 1.048; O -0.565 3.111 4.848; H -1.184 2.432 5.236; H -0.235 3.640 5.589; O -4.854 1.587 5.877; H -5.056 2.525 5.741; H -5.175 1.133 5.053; O -2.163 3.669 2.660; H -1.602 3.907 1.880; H -1.569 3.694 3.444; O -2.184 1.060 5.465; H -3.114 1.292 5.704; H -2.248 0.851 4.510"}], "run_times": ["a search by a learned potential (OrbMol-v2, with a cheap continuum), with single points by B3LYP-D4 in C-PCM water in PySCF (18 atoms): 185 s on 16 vCPUs (Intel Xeon).", "relaxation of the likeliest forms by B3LYP-D4 in C-PCM water, in PySCF, 4 runs (14 to 18 atoms): 198 to 540 s each on 8 vCPUs (AMD EPYC, Intel Xeon).", "a search by a learned potential (OrbMol-v2, with a cheap continuum), with single points and forces by B3LYP-D4 in C-PCM water in PySCF, 3 runs (17 to 18 atoms): 275 to 403 s each on 16 vCPUs (AMD EPYC, Intel Xeon).", "a search by a learned potential (OrbMol-v2, with a cheap continuum), with single points by B3LYP-D4 in C-PCM water in PySCF (3 atoms): 18 s on 8 vCPUs (AMD EPYC).", "relaxation of the likeliest forms by B3LYP-D4 in C-PCM water, in PySCF (3 atoms): 17 s on 4 vCPUs (AMD EPYC).", "vibrations by B3LYP-D4 in C-PCM water, in PySCF, 2 runs (2 to 3 atoms): 5 to 7 s each on 4 vCPUs (AMD EPYC).", "def2-TZVPD single points in PySCF, in four functionals in SMD water, and in ωB97M-V also in C-PCM and a vacuum, 11 runs (2 to 18 atoms): 5 to 597 s each on 4 vCPUs (AMD EPYC, Intel Xeon).", "vibrations by B3LYP-D4 in C-PCM water, in PySCF, 4 runs (11 to 15 atoms): 128 to 243 s each on 16 vCPUs (AMD EPYC, Intel Xeon).", "a search for forms with more bound waters by a learned potential (OrbMol-v2, with a cheap continuum), with single points by B3LYP-D4 in C-PCM water in PySCF, 2 runs (14 to 18 atoms): 35 to 41 s each on 8 vCPUs (AMD EPYC).", "a search of outer waters by a learned potential (OrbMol-v2, with a cheap continuum), 3 runs (47 to 51 atoms): 861 to 966 s each on 32 vCPUs (AMD EPYC).", "relaxation with outer waters by B3LYP-D4 in C-PCM water, in PySCF, 3 runs (47 to 51 atoms): 775 to 1,259 s each on 16 vCPUs (AMD EPYC, Intel Xeon).", "def2-TZVPD single points in PySCF, in three functionals in SMD water (51 atoms): 747 s on 32 vCPUs (AMD EPYC).", "def2-TZVPD single points in PySCF, in three functionals in SMD water, 2 runs (47 to 48 atoms): 996 to 1,271 s each on 16 vCPUs (AMD EPYC).", "vibrations with outer waters by B3LYP-D4 in C-PCM water, in PySCF, 4 runs (47 to 51 atoms): 1,388 to 2,359 s each on 32 vCPUs (AMD EPYC).", "relaxation by B3LYP-D4 in C-PCM water, in PySCF (2 atoms): 17 s on 4 vCPUs (AMD EPYC)."]}